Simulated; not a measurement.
{"material": "amorphous Ti₀.₉Si₀.₁O₂ on 4H-SiC", "family": "amorphous insulators on GaN and silicon carbide", "design": {"channel": "4H-SiC", "host": "Ti", "guest": "Si", "share": 0.1, "nitrogen": 0}, "what": "one periodic stack of amorphous Ti₀.₉Si₀.₁O₂ and 4H-SiC(0001), with two interfaces", "formula": "Ti29C120H24O76Si123", "method": "Quenched from the melt with the learned potential PET-MAD, and partly relaxed in r²SCAN with the channel's inner planes held. The barriers use this stack's line-up, HSE06 edges for the channel, and dielectric-dependent PBE0 edges for the vibrating glass. The channel is two mirrored halves, whose backs are capped with hydrogen and face each other across a gap.", "check_against_measurements": {"summary": "Barriers for holes were compared with 18 photoemission values from three groups, mostly of simple oxides on GaN. A change of insulator within one group's values was 0.63 eV off, against 1.03 eV for predicting no change, but among the metal oxides alone it was hardly better than predicting no change. Barriers for electrons failed the same check (1.6 eV off, no better than no change), and oxynitrides, the interface's own dipole and the other properties are unchecked.", "properties": {"barrier for holes": {"bar": "missed, with an error in a change of 0.63 eV, where 0.5 was allowed and predicting no change gives 1.03", "least_change_taken_as_resolved": "0.65 eV"}}, "failed": {"barrier for electrons": "an error in a change of 1.63 eV, against a bar of 0.50 and 1.60 for predicting no change"}}, "caveats": ["The hybrid's gaps of these glasses can miss those of real films by about 2 eV either way. Silica's is 9.9 eV against a measured 8.9 (Afanas'ev and Stesmans, 2000), and MgO's barriers on GaN are 2.3 eV for holes and 0.1 for electrons, against a measured 1.2 and 2.8 (Supardan and colleagues, 2019)."], "caution": "Some of these results are doubtful; see the notes after them.", "quench_ps": 13.8, "barriers_ev": {"electrons": -0.319, "holes": 2.182}, "r2scan_gap_at_one_k_point_ev": 1.345, "largest_force_left_ev_angstrom": 0.059, "structure_from_learned_potential": {"lattice_angstrom": [[9.228, 5.328, 0.0], [-9.228, 5.328, 0.0], [0.0, 0.0, 44.808]], "sites_fractional": [["Si", 0.9989, 0.5023, 0.6103], ["Si", 0.1642, 0.8374, 0.6114], ["Si", 0.0002, 0.0011, 0.6117], ["Si", 0.1681, 0.337, 0.6109], ["Si", 0.328, 0.6677, 0.6107], ["Si", 0.3376, 0.1698, 0.6132], ["Si", 0.4994, 0.5049, 0.6124], ["Si", 0.6657, 0.8392, 0.6128], ["Si", 0.4993, 0.0026, 0.6098], ["Si", 0.6684, 0.3354, 0.6101], ["Si", 0.834, 0.6687, 0.6141], ["Si", 0.8313, 0.1686, 0.6104], ["C", 0.1636, 0.6699, 0.597], ["C", 0.3327, 0.0029, 0.5976], ["C", 0.1692, 0.1692, 0.5987], ["C", 0.3338, 0.5029, 0.597], ["C", 0.4979, 0.8337, 0.5975], ["C", 0.5008, 0.3374, 0.5984], ["C", 0.6681, 0.6713, 0.5995], ["C", 0.8335, 0.0024, 0.5978], ["C", 0.6658, 0.1683, 0.596], ["C", 0.8334, 0.5042, 0.5974], ["C", 0.9967, 0.8335, 0.5975], ["C", 0.9999, 0.3348, 0.5971], ["Si", 0.1659, 0.6673, 0.5552], ["Si", 0.3329, 0.0007, 0.5555], ["Si", 0.1674, 0.167, 0.556], ["Si", 0.3336, 0.5004, 0.5553], ["Si", 0.4997, 0.8331, 0.5554], ["Si", 0.4997, 0.3339, 0.5558], ["Si", 0.6673, 0.6678, 0.5564], ["Si", 0.8332, 0.0, 0.5556], ["Si", 0.6665, 0.1669, 0.5547], ["Si", 0.8335, 0.5015, 0.5554], ["Si", 0.9987, 0.8326, 0.5557], ["Si", 1.0, 0.3334, 0.5552], ["C", 0.1667, 0.5, 0.5415], ["C", 0.3333, 0.8333, 0.5415], ["C", 0.1667, 1.0, 0.5415], ["C", 0.3333, 0.3333, 0.5415], ["C", 0.5, 0.6667, 0.5415], ["C", 0.5, 0.1667, 0.5415], ["C", 0.6667, 0.5, 0.5415], ["C", 0.8333, 0.8333, 0.5415], ["C", 0.6667, 1.0, 0.5415], ["C", 0.8333, 0.3333, 0.5415], ["C", 0.0, 0.6667, 0.5415], ["C", 0.0, 0.1667, 0.5415], ["Si", 0.1667, 0.5, 0.4992], ["Si", 0.3333, 0.8333, 0.4992], ["Si", 0.1667, 1.0, 0.4992], ["Si", 0.3333, 0.3333, 0.4992], ["Si", 0.5, 0.6667, 0.4992], ["Si", 0.5, 0.1667, 0.4992], ["Si", 0.6667, 0.5, 0.4992], ["Si", 0.8333, 0.8333, 0.4992], ["Si", 0.6667, 1.0, 0.4992], ["Si", 0.8333, 0.3333, 0.4992], ["Si", 0.0, 0.6667, 0.4992], ["Si", 0.0, 0.1667, 0.4992], ["C", 0.1667, 0.6667, 0.4851], ["C", 0.3333, 0.0, 0.4851], ["C", 0.1667, 0.1667, 0.4851], ["C", 0.3333, 0.5, 0.4851], ["C", 0.5, 0.8333, 0.4851], ["C", 0.5, 0.3333, 0.4851], ["C", 0.6667, 0.6667, 0.4851], ["C", 0.8333, 0.0, 0.4851], ["C", 0.6667, 0.1667, 0.4851], ["C", 0.8333, 0.5, 0.4851], ["C", 0.0, 0.8333, 0.4851], ["C", 0.0, 0.3333, 0.4851], ["Si", 0.1667, 0.6667, 0.443], ["Si", 0.3333, 0.0, 0.443], ["Si", 0.1667, 0.1667, 0.443], ["Si", 0.3333, 0.5, 0.443], ["Si", 0.5, 0.8333, 0.443], ["Si", 0.5, 0.3333, 0.443], ["Si", 0.6667, 0.6667, 0.443], ["Si", 0.8333, 0.0, 0.443], ["Si", 0.6667, 0.1667, 0.443], ["Si", 0.8333, 0.5, 0.443], ["Si", 0.0, 0.8333, 0.443], ["Si", 0.0, 0.3333, 0.443], ["C", 1.0, 0.5, 0.4291], ["C", 0.1667, 0.8333, 0.4291], ["C", 0.0, 0.0, 0.4291], ["C", 0.1667, 0.3333, 0.4291], ["C", 0.3333, 0.6667, 0.4291], ["C", 0.3333, 0.1667, 0.4291], ["C", 0.5, 0.5, 0.4291], ["C", 0.6667, 0.8333, 0.4291], ["C", 0.5, 1.0, 0.4291], ["C", 0.6667, 0.3333, 0.4291], ["C", 0.8333, 0.6667, 0.4291], ["C", 0.8333, 0.1667, 0.4291], ["Si", 1.0, 0.5, 0.3868], ["Si", 0.1667, 0.8333, 0.3868], ["Si", 0.0, 0.0, 0.3868], ["Si", 0.1667, 0.3333, 0.3868], ["Si", 0.3333, 0.6667, 0.3868], ["Si", 0.3333, 0.1667, 0.3868], ["Si", 0.5, 0.5, 0.3868], ["Si", 0.6667, 0.8333, 0.3868], ["Si", 0.5, 1.0, 0.3868], ["Si", 0.6667, 0.3333, 0.3868], ["Si", 0.8333, 0.6667, 0.3868], ["Si", 0.8333, 0.1667, 0.3868], ["C", 0.1667, 0.6667, 0.3728], ["C", 0.3333, 0.0, 0.3728], ["C", 0.1667, 0.1667, 0.3728], ["C", 0.3333, 0.5, 0.3728], ["C", 0.5, 0.8333, 0.3728], ["C", 0.5, 0.3333, 0.3728], ["C", 0.6667, 0.6667, 0.3728], ["C", 0.8333, 0.0, 0.3728], ["C", 0.6667, 0.1667, 0.3728], ["C", 0.8333, 0.5, 0.3728], ["C", 0.0, 0.8333, 0.3728], ["C", 0.0, 0.3333, 0.3728], ["H", 0.1667, 0.6667, 0.3489], ["H", 0.3333, 0.0, 0.3489], ["H", 0.1667, 0.1667, 0.3489], ["H", 0.3333, 0.5, 0.3489], ["H", 0.5, 0.8333, 0.3489], ["H", 0.5, 0.3333, 0.3489], ["H", 0.6667, 0.6667, 0.3489], ["H", 0.8333, 0.0, 0.3489], ["H", 0.6667, 0.1667, 0.3489], ["H", 0.8333, 0.5, 0.3489], ["H", 0.0, 0.8333, 0.3489], ["H", 0.0, 0.3333, 0.3489], ["Si", 0.0028, 0.5061, 0.0017], ["Si", 0.1686, 0.8392, 0.9998], ["Si", 0.0003, 0.0005, 0.9986], ["Si", 0.1682, 0.3342, 0.9995], ["Si", 0.333, 0.6671, 0.0009], ["Si", 0.331, 0.1662, 0.9988], ["Si", 0.4974, 0.4993, 0.9997], ["Si", 0.6697, 0.8356, 0.9995], ["Si", 0.5021, 0.0037, 0.0007], ["Si", 0.6681, 0.3369, 0.0001], ["Si", 0.8312, 0.667, 0.9998], ["Si", 0.8365, 0.1792, 0.9977], ["C", 0.1686, 0.6723, 0.0142], ["C", 0.3351, 0.0034, 0.0141], ["C", 0.1653, 0.1656, 0.0137], ["C", 0.333, 0.5007, 0.0145], ["C", 0.5021, 0.8353, 0.0135], ["C", 0.4992, 0.3328, 0.0132], ["C", 0.6648, 0.6668, 0.0139], ["C", 0.8357, 0.0076, 0.0119], ["C", 0.669, 0.1705, 0.014], ["C", 0.8333, 0.503, 0.0147], ["C", 0.9989, 0.8345, 0.0138], ["C", 0.003, 0.3375, 0.0139], ["Si", 0.1669, 0.6678, 0.0563], ["Si", 0.3335, 0.001, 0.0561], ["Si", 0.1661, 0.166, 0.0558], ["Si", 0.3332, 0.4999, 0.0563], ["Si", 0.5006, 0.8336, 0.056], ["Si", 0.4997, 0.3329, 0.0557], ["Si", 0.6661, 0.6665, 0.056], ["Si", 0.8342, 0.0022, 0.0552], ["Si", 0.6675, 0.1674, 0.056], ["Si", 0.833, 0.5007, 0.0564], ["Si", 0.9998, 0.8336, 0.0559], ["Si", 0.0003, 0.3334, 0.056], ["C", 0.1667, 0.5, 0.0701], ["C", 0.3333, 0.8333, 0.0701], ["C", 0.1667, 1.0, 0.0701], ["C", 0.3333, 0.3333, 0.0701], ["C", 0.5, 0.6667, 0.0701], ["C", 0.5, 0.1667, 0.0701], ["C", 0.6667, 0.5, 0.0701], ["C", 0.8333, 0.8333, 0.0701], ["C", 0.6667, 1.0, 0.0701], ["C", 0.8333, 0.3333, 0.0701], ["C", 0.0, 0.6667, 0.0701], ["C", 0.0, 0.1667, 0.0701], ["Si", 0.1667, 0.5, 0.1124], ["Si", 0.3333, 0.8333, 0.1124], ["Si", 0.1667, 1.0, 0.1124], ["Si", 0.3333, 0.3333, 0.1124], ["Si", 0.5, 0.6667, 0.1124], ["Si", 0.5, 0.1667, 0.1124], ["Si", 0.6667, 0.5, 0.1124], ["Si", 0.8333, 0.8333, 0.1124], ["Si", 0.6667, 1.0, 0.1124], ["Si", 0.8333, 0.3333, 0.1124], ["Si", 0.0, 0.6667, 0.1124], ["Si", 0.0, 0.1667, 0.1124], ["C", 0.1667, 0.6667, 0.1265], ["C", 0.3333, 0.0, 0.1265], ["C", 0.1667, 0.1667, 0.1265], ["C", 0.3333, 0.5, 0.1265], ["C", 0.5, 0.8333, 0.1265], ["C", 0.5, 0.3333, 0.1265], ["C", 0.6667, 0.6667, 0.1265], ["C", 0.8333, 0.0, 0.1265], ["C", 0.6667, 0.1667, 0.1265], ["C", 0.8333, 0.5, 0.1265], ["C", 0.0, 0.8333, 0.1265], ["C", 0.0, 0.3333, 0.1265], ["Si", 0.1667, 0.6667, 0.1686], ["Si", 0.3333, 0.0, 0.1686], ["Si", 0.1667, 0.1667, 0.1686], ["Si", 0.3333, 0.5, 0.1686], ["Si", 0.5, 0.8333, 0.1686], ["Si", 0.5, 0.3333, 0.1686], ["Si", 0.6667, 0.6667, 0.1686], ["Si", 0.8333, 0.0, 0.1686], ["Si", 0.6667, 0.1667, 0.1686], ["Si", 0.8333, 0.5, 0.1686], ["Si", 0.0, 0.8333, 0.1686], ["Si", 0.0, 0.3333, 0.1686], ["C", 1.0, 0.5, 0.1825], ["C", 0.1667, 0.8333, 0.1825], ["C", 0.0, 0.0, 0.1825], ["C", 0.1667, 0.3333, 0.1825], ["C", 0.3333, 0.6667, 0.1825], ["C", 0.3333, 0.1667, 0.1825], ["C", 0.5, 0.5, 0.1825], ["C", 0.6667, 0.8333, 0.1825], ["C", 0.5, 1.0, 0.1825], ["C", 0.6667, 0.3333, 0.1825], ["C", 0.8333, 0.6667, 0.1825], ["C", 0.8333, 0.1667, 0.1825], ["Si", 1.0, 0.5, 0.2248], ["Si", 0.1667, 0.8333, 0.2248], ["Si", 0.0, 0.0, 0.2248], ["Si", 0.1667, 0.3333, 0.2248], ["Si", 0.3333, 0.6667, 0.2248], ["Si", 0.3333, 0.1667, 0.2248], ["Si", 0.5, 0.5, 0.2248], ["Si", 0.6667, 0.8333, 0.2248], ["Si", 0.5, 1.0, 0.2248], ["Si", 0.6667, 0.3333, 0.2248], ["Si", 0.8333, 0.6667, 0.2248], ["Si", 0.8333, 0.1667, 0.2248], ["C", 0.1667, 0.6667, 0.2388], ["C", 0.3333, 0.0, 0.2388], ["C", 0.1667, 0.1667, 0.2388], ["C", 0.3333, 0.5, 0.2388], ["C", 0.5, 0.8333, 0.2388], ["C", 0.5, 0.3333, 0.2388], ["C", 0.6667, 0.6667, 0.2388], ["C", 0.8333, 0.0, 0.2388], ["C", 0.6667, 0.1667, 0.2388], ["C", 0.8333, 0.5, 0.2388], ["C", 0.0, 0.8333, 0.2388], ["C", 0.0, 0.3333, 0.2388], ["H", 0.1667, 0.6667, 0.2627], ["H", 0.3333, 0.0, 0.2627], ["H", 0.1667, 0.1667, 0.2627], ["H", 0.3333, 0.5, 0.2627], ["H", 0.5, 0.8333, 0.2627], ["H", 0.5, 0.3333, 0.2627], ["H", 0.6667, 0.6667, 0.2627], ["H", 0.8333, 0.0, 0.2627], ["H", 0.6667, 0.1667, 0.2627], ["H", 0.8333, 0.5, 0.2627], ["H", 0.0, 0.8333, 0.2627], ["H", 0.0, 0.3333, 0.2627], ["Ti", 0.6402, 0.2501, 0.7288], ["O", 0.8384, 0.6648, 0.6513], ["O", 0.7492, 0.8324, 0.9063], ["O", 0.1575, 0.8513, 0.6474], ["O", 0.5956, 0.38, 0.8109], ["Ti", 0.629, 0.9915, 0.6712], ["O", 0.3822, 0.3925, 0.7859], ["O", 0.1778, 0.8617, 0.9638], ["O", 0.5129, 0.6311, 0.8209], ["Ti", 0.9978, 0.7117, 0.8197], ["O", 0.6549, 0.157, 0.8314], ["O", 0.66, 0.8982, 0.8071], ["O", 0.031, 0.7163, 0.6974], ["O", 0.1837, 0.1446, 0.9111], ["Ti", 0.0638, 0.7173, 0.7405], ["O", 0.6586, 0.0828, 0.9055], ["O", 0.2711, 0.8533, 0.7445], ["O", 0.8451, 0.7423, 0.826], ["O", 0.8815, 0.8478, 0.6987], ["O", 0.4867, 0.1591, 0.7028], ["O", 0.6406, 0.6237, 0.7068], ["O", 0.5087, 0.0089, 0.6462], ["O", 0.6893, 0.3368, 0.6461], ["Ti", 0.1747, 0.4956, 0.6701], ["O", 0.4059, 0.1518, 0.8572], ["O", 0.8424, 0.2216, 0.9613], ["O", 0.3877, 0.8192, 0.792], ["O", 0.9951, 0.488, 0.6472], ["Ti", 0.3197, 0.4491, 0.8195], ["Ti", 0.5095, 0.1931, 0.8242], ["Ti", 0.4652, 0.8748, 0.7395], ["Ti", 0.3333, 0.3468, 0.9391], ["O", 0.5079, 0.0106, 0.9645], ["Ti", 0.0748, 0.5037, 0.8393], ["O", 0.3234, 0.6613, 0.9649], ["Ti", 0.7722, 0.7932, 0.7332], ["O", 0.4786, 0.4783, 0.9635], ["O", 0.9835, 0.5325, 0.8067], ["Si", 0.5469, 0.4261, 0.7802], ["O", 0.8123, 0.0246, 0.8602], ["Si", 0.8442, 0.3718, 0.9493], ["O", 0.2985, 0.6521, 0.6464], ["Si", 0.3589, 0.1739, 0.6861], ["O", 0.2925, 0.3327, 0.8496], ["O", 0.0064, 0.996, 0.6478], ["Ti", 0.6691, 0.9305, 0.8882], ["O", 0.1747, 0.3547, 0.6475], ["Ti", 0.9924, 0.6301, 0.9022], ["O", 0.0591, 0.7903, 0.7795], ["Ti", 0.7089, 0.7437, 0.8029], ["Ti", 0.3149, 0.6401, 0.9253], ["O", 0.8621, 0.6772, 0.7377], ["O", 0.8335, 0.3015, 0.7472], ["O", 0.0021, 0.3647, 0.6924], ["O", 0.5898, 0.8083, 0.7485], ["Ti", 0.3232, 0.2304, 0.8812], ["Ti", 0.9189, 0.2249, 0.7226], ["O", 0.9897, 0.503, 0.9654], ["Ti", 0.2682, 0.8964, 0.7893], ["O", 0.1797, 0.3294, 0.9636], ["O", 0.1621, 0.6483, 0.9087], ["Ti", 0.832, 0.8229, 0.9411], ["Ti", 0.4875, 0.9932, 0.9249], ["O", 0.3273, 0.0005, 0.9124], ["O", 0.3562, 0.1746, 0.6495], ["O", 0.8149, 0.1688, 0.6469], ["O", 0.9587, 0.3242, 0.8518], ["O", 0.6915, 0.348, 0.9636], ["O", 0.4526, 0.344, 0.9066], ["Ti", 0.4619, 0.5141, 0.6886], ["O", 0.6617, 0.8634, 0.6491], ["O", 0.5219, 0.8667, 0.8594], ["O", 0.069, 0.5606, 0.7497], ["O", 0.8649, 0.4414, 0.9161], ["O", 0.7635, 0.427, 0.7005], ["O", 0.3826, 0.3276, 0.6978], ["O", 0.9973, 0.6149, 0.8602], ["O", 0.2016, 0.0423, 0.6964], ["O", 0.5749, 0.3407, 0.7527], ["Ti", 0.1741, 0.9825, 0.9337], ["O", 0.596, 0.0571, 0.7523], ["Ti", 0.8212, 0.1556, 0.8343], ["O", 0.8213, 0.6709, 0.9632], ["O", 0.4964, 0.5139, 0.6488], ["Ti", 0.8252, 0.6258, 0.6941], ["O", 0.8691, 0.17, 0.793], ["O", 0.1839, 0.8419, 0.8273], ["O", 0.3149, 0.1633, 0.9621], ["O", 0.6926, 0.8364, 0.9634], ["Ti", 0.8272, 0.3351, 0.6703], ["Ti", 0.0117, 0.3955, 0.7734], ["O", 0.6495, 0.5992, 0.7746], ["O", 0.836, 0.0301, 0.7318], ["O", 0.7339, 0.1695, 0.6972], ["Ti", 0.0584, 0.8998, 0.675], ["O", 0.312, 0.4809, 0.9143], ["O", 0.279, 0.6028, 0.8409], ["O", 0.3155, 0.547, 0.6982], ["O", 0.4736, 0.8184, 0.9148], ["O", 0.4999, 0.8848, 0.7001], ["O", 0.0743, 0.3115, 0.7476], ["Ti", 0.7431, 0.0021, 0.7709], ["O", 0.1382, 0.4133, 0.8045], ["Ti", 0.4561, 0.7703, 0.8264], ["O", 0.0036, 0.8054, 0.9155], ["O", 0.3843, 0.0874, 0.794], ["O", 0.9948, 0.9813, 0.9611], ["O", 0.8315, 0.8766, 0.7728]]}, "structure_after_r2scan": {"lattice_angstrom": [[9.228, 5.328, 0.0], [-9.228, 5.328, 0.0], [0.0, 0.0, 44.808]], "sites_fractional": [["Si", 0.9986, 0.4985, 0.6105], ["Si", 0.1644, 0.8337, 0.6112], ["Si", 0.0008, 0.9982, 0.6118], ["Si", 0.1679, 0.3336, 0.6109], ["Si", 0.3275, 0.6639, 0.611], ["Si", 0.3372, 0.1666, 0.613], ["Si", 0.4991, 0.5011, 0.6123], ["Si", 0.6655, 0.8354, 0.6124], ["Si", 0.4985, 0.999, 0.6098], ["Si", 0.6687, 0.3322, 0.6105], ["Si", 0.8341, 0.6653, 0.6138], ["Si", 0.8308, 0.1646, 0.61], ["C", 0.1635, 0.6665, 0.5972], ["C", 0.3325, 0.0001, 0.5976], ["C", 0.1691, 0.1665, 0.5988], ["C", 0.3337, 0.5, 0.5972], ["C", 0.4973, 0.8306, 0.5976], ["C", 0.5011, 0.3344, 0.5986], ["C", 0.6677, 0.668, 0.5996], ["C", 0.8339, 0.9992, 0.5979], ["C", 0.6652, 0.1652, 0.5961], ["C", 0.8335, 0.501, 0.5976], ["C", 0.9971, 0.831, 0.5975], ["C", 0.9996, 0.3317, 0.5972], ["Si", 0.1657, 0.6667, 0.5553], ["Si", 0.333, 0.0002, 0.5554], ["Si", 0.1674, 0.1666, 0.5559], ["Si", 0.3336, 0.5, 0.5553], ["Si", 0.4994, 0.8323, 0.5555], ["Si", 0.4999, 0.3334, 0.5559], ["Si", 0.6673, 0.6672, 0.5563], ["Si", 0.8334, 0.9995, 0.5555], ["Si", 0.6663, 0.1664, 0.5548], ["Si", 0.8337, 0.5009, 0.5555], ["Si", 0.9988, 0.8323, 0.5556], ["Si", 0.9999, 0.3329, 0.5552], ["C", 0.1667, 0.5, 0.5415], ["C", 0.3333, 0.8333, 0.5415], ["C", 0.1667, 1.0, 0.5415], ["C", 0.3333, 0.3333, 0.5415], ["C", 0.5, 0.6667, 0.5415], ["C", 0.5, 0.1667, 0.5415], ["C", 0.6667, 0.5, 0.5415], ["C", 0.8333, 0.8333, 0.5415], ["C", 0.6667, 1.0, 0.5415], ["C", 0.8333, 0.3333, 0.5415], ["C", 0.0, 0.6667, 0.5415], ["C", 0.0, 0.1667, 0.5415], ["Si", 0.1667, 0.5, 0.4992], ["Si", 0.3333, 0.8333, 0.4992], ["Si", 0.1667, 1.0, 0.4992], ["Si", 0.3333, 0.3333, 0.4992], ["Si", 0.5, 0.6667, 0.4992], ["Si", 0.5, 0.1667, 0.4992], ["Si", 0.6667, 0.5, 0.4992], ["Si", 0.8333, 0.8333, 0.4992], ["Si", 0.6667, 1.0, 0.4992], ["Si", 0.8333, 0.3333, 0.4992], ["Si", 0.0, 0.6667, 0.4992], ["Si", 0.0, 0.1667, 0.4992], ["C", 0.1667, 0.6667, 0.4851], ["C", 0.3333, 0.0, 0.4851], ["C", 0.1667, 0.1667, 0.4851], ["C", 0.3333, 0.5, 0.4851], ["C", 0.5, 0.8333, 0.4851], ["C", 0.5, 0.3333, 0.4851], ["C", 0.6667, 0.6667, 0.4851], ["C", 0.8333, 0.0, 0.4851], ["C", 0.6667, 0.1667, 0.4851], ["C", 0.8333, 0.5, 0.4851], ["C", 0.0, 0.8333, 0.4851], ["C", 0.0, 0.3333, 0.4851], ["Si", 0.1667, 0.6667, 0.443], ["Si", 0.3333, 0.0, 0.443], ["Si", 0.1667, 0.1667, 0.443], ["Si", 0.3333, 0.5, 0.443], ["Si", 0.5, 0.8333, 0.443], ["Si", 0.5, 0.3333, 0.443], ["Si", 0.6667, 0.6667, 0.443], ["Si", 0.8333, 0.0, 0.443], ["Si", 0.6667, 0.1667, 0.443], ["Si", 0.8333, 0.5, 0.443], ["Si", 0.0, 0.8333, 0.443], ["Si", 0.0, 0.3333, 0.443], ["C", 1.0, 0.5, 0.4291], ["C", 0.1667, 0.8333, 0.4291], ["C", 0.0, 0.0, 0.4291], ["C", 0.1667, 0.3333, 0.4291], ["C", 0.3333, 0.6667, 0.4291], ["C", 0.3333, 0.1667, 0.4291], ["C", 0.5, 0.5, 0.4291], ["C", 0.6667, 0.8333, 0.4291], ["C", 0.5, 1.0, 0.4291], ["C", 0.6667, 0.3333, 0.4291], ["C", 0.8333, 0.6667, 0.4291], ["C", 0.8333, 0.1667, 0.4291], ["Si", 1.0, 0.5, 0.3868], ["Si", 0.1667, 0.8333, 0.3868], ["Si", 0.0, 0.0, 0.3868], ["Si", 0.1667, 0.3333, 0.3868], ["Si", 0.3333, 0.6667, 0.3868], ["Si", 0.3333, 0.1667, 0.3868], ["Si", 0.5, 0.5, 0.3868], ["Si", 0.6667, 0.8333, 0.3868], ["Si", 0.5, 1.0, 0.3868], ["Si", 0.6667, 0.3333, 0.3868], ["Si", 0.8333, 0.6667, 0.3868], ["Si", 0.8333, 0.1667, 0.3868], ["C", 0.1667, 0.6667, 0.3728], ["C", 0.3333, 0.0, 0.3728], ["C", 0.1667, 0.1667, 0.3728], ["C", 0.3333, 0.5, 0.3728], ["C", 0.5, 0.8333, 0.3728], ["C", 0.5, 0.3333, 0.3728], ["C", 0.6667, 0.6667, 0.3728], ["C", 0.8333, 0.0, 0.3728], ["C", 0.6667, 0.1667, 0.3728], ["C", 0.8333, 0.5, 0.3728], ["C", 0.0, 0.8333, 0.3728], ["C", 0.0, 0.3333, 0.3728], ["H", 0.1667, 0.6667, 0.3489], ["H", 0.3333, 0.0, 0.3489], ["H", 0.1667, 0.1667, 0.3489], ["H", 0.3333, 0.5, 0.3489], ["H", 0.5, 0.8333, 0.3489], ["H", 0.5, 0.3333, 0.3489], ["H", 0.6667, 0.6667, 0.3489], ["H", 0.8333, 0.0, 0.3489], ["H", 0.6667, 0.1667, 0.3489], ["H", 0.8333, 0.5, 0.3489], ["H", 0.0, 0.8333, 0.3489], ["H", 0.0, 0.3333, 0.3489], ["Si", 0.0014, 0.5028, 0.0018], ["Si", 0.1677, 0.8355, 0.0005], ["Si", 0.9997, 0.9971, 0.9988], ["Si", 0.1677, 0.3317, 0.9998], ["Si", 0.3317, 0.6642, 0.0011], ["Si", 0.3306, 0.1638, 0.9991], ["Si", 0.4975, 0.4973, 0.0005], ["Si", 0.6686, 0.8332, 0.0001], ["Si", 0.5016, 0.001, 0.0007], ["Si", 0.6676, 0.3343, 0.0005], ["Si", 0.8309, 0.6643, 0.0006], ["Si", 0.8354, 0.1755, 0.9982], ["C", 0.1674, 0.6689, 0.0143], ["C", 0.3349, 0.001, 0.0141], ["C", 0.1646, 0.1632, 0.0136], ["C", 0.3327, 0.4988, 0.0146], ["C", 0.501, 0.8328, 0.0134], ["C", 0.499, 0.3309, 0.0134], ["C", 0.6645, 0.665, 0.0142], ["C", 0.8353, 0.005, 0.012], ["C", 0.6677, 0.1676, 0.0141], ["C", 0.8329, 0.5005, 0.015], ["C", 0.9986, 0.8321, 0.014], ["C", 0.0025, 0.335, 0.0139], ["Si", 0.1665, 0.6671, 0.0564], ["Si", 0.3336, 0.0007, 0.0561], ["Si", 0.1658, 0.1655, 0.0558], ["Si", 0.3331, 0.4995, 0.0563], ["Si", 0.5004, 0.833, 0.056], ["Si", 0.4997, 0.3324, 0.0559], ["Si", 0.6659, 0.666, 0.0562], ["Si", 0.8342, 0.0018, 0.0553], ["Si", 0.6671, 0.1669, 0.0561], ["Si", 0.833, 0.5003, 0.0565], ["Si", 0.9997, 0.8332, 0.0561], ["Si", 0.0004, 0.333, 0.056], ["C", 0.1667, 0.5, 0.0701], ["C", 0.3333, 0.8333, 0.0701], ["C", 0.1667, 1.0, 0.0701], ["C", 0.3333, 0.3333, 0.0701], ["C", 0.5, 0.6667, 0.0701], ["C", 0.5, 0.1667, 0.0701], ["C", 0.6667, 0.5, 0.0701], ["C", 0.8333, 0.8333, 0.0701], ["C", 0.6667, 1.0, 0.0701], ["C", 0.8333, 0.3333, 0.0701], ["C", 0.0, 0.6667, 0.0701], ["C", 0.0, 0.1667, 0.0701], ["Si", 0.1667, 0.5, 0.1124], ["Si", 0.3333, 0.8333, 0.1124], ["Si", 0.1667, 1.0, 0.1124], ["Si", 0.3333, 0.3333, 0.1124], ["Si", 0.5, 0.6667, 0.1124], ["Si", 0.5, 0.1667, 0.1124], ["Si", 0.6667, 0.5, 0.1124], ["Si", 0.8333, 0.8333, 0.1124], ["Si", 0.6667, 1.0, 0.1124], ["Si", 0.8333, 0.3333, 0.1124], ["Si", 0.0, 0.6667, 0.1124], ["Si", 0.0, 0.1667, 0.1124], ["C", 0.1667, 0.6667, 0.1265], ["C", 0.3333, 0.0, 0.1265], ["C", 0.1667, 0.1667, 0.1265], ["C", 0.3333, 0.5, 0.1265], ["C", 0.5, 0.8333, 0.1265], ["C", 0.5, 0.3333, 0.1265], ["C", 0.6667, 0.6667, 0.1265], ["C", 0.8333, 0.0, 0.1265], ["C", 0.6667, 0.1667, 0.1265], ["C", 0.8333, 0.5, 0.1265], ["C", 0.0, 0.8333, 0.1265], ["C", 0.0, 0.3333, 0.1265], ["Si", 0.1667, 0.6667, 0.1686], ["Si", 0.3333, 0.0, 0.1686], ["Si", 0.1667, 0.1667, 0.1686], ["Si", 0.3333, 0.5, 0.1686], ["Si", 0.5, 0.8333, 0.1686], ["Si", 0.5, 0.3333, 0.1686], ["Si", 0.6667, 0.6667, 0.1686], ["Si", 0.8333, 0.0, 0.1686], ["Si", 0.6667, 0.1667, 0.1686], ["Si", 0.8333, 0.5, 0.1686], ["Si", 0.0, 0.8333, 0.1686], ["Si", 0.0, 0.3333, 0.1686], ["C", 1.0, 0.5, 0.1825], ["C", 0.1667, 0.8333, 0.1825], ["C", 0.0, 0.0, 0.1825], ["C", 0.1667, 0.3333, 0.1825], ["C", 0.3333, 0.6667, 0.1825], ["C", 0.3333, 0.1667, 0.1825], ["C", 0.5, 0.5, 0.1825], ["C", 0.6667, 0.8333, 0.1825], ["C", 0.5, 1.0, 0.1825], ["C", 0.6667, 0.3333, 0.1825], ["C", 0.8333, 0.6667, 0.1825], ["C", 0.8333, 0.1667, 0.1825], ["Si", 1.0, 0.5, 0.2248], ["Si", 0.1667, 0.8333, 0.2248], ["Si", 0.0, 0.0, 0.2248], ["Si", 0.1667, 0.3333, 0.2248], ["Si", 0.3333, 0.6667, 0.2248], ["Si", 0.3333, 0.1667, 0.2248], ["Si", 0.5, 0.5, 0.2248], ["Si", 0.6667, 0.8333, 0.2248], ["Si", 0.5, 1.0, 0.2248], ["Si", 0.6667, 0.3333, 0.2248], ["Si", 0.8333, 0.6667, 0.2248], ["Si", 0.8333, 0.1667, 0.2248], ["C", 0.1667, 0.6667, 0.2388], ["C", 0.3333, 0.0, 0.2388], ["C", 0.1667, 0.1667, 0.2388], ["C", 0.3333, 0.5, 0.2388], ["C", 0.5, 0.8333, 0.2388], ["C", 0.5, 0.3333, 0.2388], ["C", 0.6667, 0.6667, 0.2388], ["C", 0.8333, 0.0, 0.2388], ["C", 0.6667, 0.1667, 0.2388], ["C", 0.8333, 0.5, 0.2388], ["C", 0.0, 0.8333, 0.2388], ["C", 0.0, 0.3333, 0.2388], ["H", 0.1667, 0.6667, 0.2627], ["H", 0.3333, 0.0, 0.2627], ["H", 0.1667, 0.1667, 0.2627], ["H", 0.3333, 0.5, 0.2627], ["H", 0.5, 0.8333, 0.2627], ["H", 0.5, 0.3333, 0.2627], ["H", 0.6667, 0.6667, 0.2627], ["H", 0.8333, 0.0, 0.2627], ["H", 0.6667, 0.1667, 0.2627], ["H", 0.8333, 0.5, 0.2627], ["H", 0.0, 0.8333, 0.2627], ["H", 0.0, 0.3333, 0.2627], ["Ti", 0.6436, 0.2416, 0.7264], ["O", 0.8395, 0.658, 0.651], ["O", 0.7431, 0.811, 0.9064], ["O", 0.1575, 0.8414, 0.6473], ["O", 0.5923, 0.3442, 0.8122], ["Ti", 0.6258, 0.9808, 0.6706], ["O", 0.3761, 0.3553, 0.7876], ["O", 0.1741, 0.8515, 0.9644], ["O", 0.5038, 0.597, 0.8209], ["Ti", 0.9896, 0.6814, 0.8194], ["O", 0.6506, 0.1236, 0.8345], ["O", 0.6462, 0.8629, 0.806], ["O", 0.0292, 0.7008, 0.697], ["O", 0.1705, 0.1153, 0.9095], ["Ti", 0.0591, 0.6954, 0.74], ["O", 0.66, 0.0634, 0.9046], ["O", 0.2654, 0.8238, 0.7444], ["O", 0.8383, 0.7146, 0.8262], ["O", 0.8825, 0.8332, 0.6976], ["O", 0.4873, 0.1458, 0.7013], ["O", 0.6411, 0.6103, 0.706], ["O", 0.5059, 0.0017, 0.6465], ["O", 0.6918, 0.3314, 0.6466], ["Ti", 0.1738, 0.4877, 0.6702], ["O", 0.4008, 0.1239, 0.8585], ["O", 0.8402, 0.2149, 0.9616], ["O", 0.373, 0.7772, 0.792], ["O", 0.994, 0.4795, 0.6477], ["Ti", 0.3102, 0.4163, 0.8197], ["Ti", 0.505, 0.1586, 0.826], ["Ti", 0.4606, 0.8441, 0.7388], ["Ti", 0.3376, 0.3411, 0.9409], ["O", 0.5089, 0.0049, 0.9643], ["Ti", 0.0688, 0.4774, 0.8397], ["O", 0.3198, 0.6551, 0.965], ["Ti", 0.7701, 0.7826, 0.7323], ["O", 0.4811, 0.4761, 0.964], ["O", 0.9726, 0.5012, 0.8069], ["Si", 0.5411, 0.3901, 0.7819], ["O", 0.8099, 0.9964, 0.8592], ["Si", 0.8416, 0.3639, 0.9497], ["O", 0.2982, 0.6443, 0.6469], ["Si", 0.3581, 0.1625, 0.6857], ["O", 0.2828, 0.3042, 0.8504], ["O", 0.0081, 0.9905, 0.6481], ["Ti", 0.6651, 0.9079, 0.8878], ["O", 0.1732, 0.3479, 0.6477], ["Ti", 0.9883, 0.6139, 0.9016], ["O", 0.0524, 0.761, 0.7796], ["Ti", 0.7018, 0.7121, 0.8025], ["Ti", 0.3115, 0.6265, 0.9256], ["O", 0.8593, 0.6641, 0.737], ["O", 0.826, 0.2721, 0.7478], ["O", 0.0005, 0.3499, 0.693], ["O", 0.5836, 0.7744, 0.747], ["Ti", 0.3169, 0.2041, 0.8822], ["Ti", 0.9154, 0.2027, 0.7224], ["O", 0.9864, 0.4969, 0.9654], ["Ti", 0.2619, 0.863, 0.7894], ["O", 0.1812, 0.3261, 0.9637], ["O", 0.1577, 0.6327, 0.9086], ["Ti", 0.826, 0.8145, 0.9424], ["Ti", 0.4898, 0.9801, 0.9249], ["O", 0.3284, 0.9869, 0.9133], ["O", 0.3546, 0.168, 0.6494], ["O", 0.8145, 0.161, 0.6468], ["O", 0.958, 0.3019, 0.8543], ["O", 0.6909, 0.3439, 0.9639], ["O", 0.444, 0.3238, 0.9073], ["Ti", 0.4603, 0.5022, 0.6884], ["O", 0.6619, 0.8561, 0.649], ["O", 0.5168, 0.8328, 0.8594], ["O", 0.0562, 0.5342, 0.7499], ["O", 0.8603, 0.4277, 0.9159], ["O", 0.763, 0.411, 0.7016], ["O", 0.3837, 0.3162, 0.6983], ["O", 0.9905, 0.5886, 0.8597], ["O", 0.202, 0.0304, 0.6965], ["O", 0.5692, 0.3099, 0.7535], ["Ti", 0.1678, 0.9625, 0.9332], ["O", 0.589, 0.0194, 0.7542], ["Ti", 0.8229, 0.1351, 0.8356], ["O", 0.8199, 0.6661, 0.9639], ["O", 0.4955, 0.5061, 0.6489], ["Ti", 0.8248, 0.6153, 0.6933], ["O", 0.8612, 0.1418, 0.7939], ["O", 0.1773, 0.8079, 0.8273], ["O", 0.3156, 0.1613, 0.9622], ["O", 0.69, 0.8324, 0.9638], ["Ti", 0.8291, 0.3227, 0.6698], ["Ti", 0.0028, 0.3699, 0.7735], ["O", 0.6454, 0.5627, 0.7765], ["O", 0.8327, 0.0065, 0.7323], ["O", 0.7328, 0.1534, 0.6974], ["Ti", 0.0585, 0.8901, 0.6743], ["O", 0.3132, 0.4708, 0.9145], ["O", 0.2713, 0.5726, 0.8416], ["O", 0.3149, 0.5358, 0.6986], ["O", 0.4718, 0.8041, 0.9153], ["O", 0.5015, 0.8702, 0.6998], ["O", 0.0685, 0.2874, 0.7479], ["Ti", 0.733, 0.9761, 0.7719], ["O", 0.1291, 0.384, 0.8048], ["Ti", 0.448, 0.7359, 0.8264], ["O", 0.0056, 0.7902, 0.915], ["O", 0.3817, 0.0522, 0.7957], ["O", 0.9923, 0.9727, 0.9612], ["O", 0.8223, 0.8485, 0.7728]]}, "definitions": "The barrier for holes is the channel's valence edge less the insulator's, and that for electrons is the insulator's conduction edge less the channel's. By our own rule, the glass's valence edge passes over one filled level for every 20 anions, which in oxides usually puts it 0.2 to 0.7 eV under the highest, and with nitrogen can put it further. Its conduction edge passes over up to as many empty levels that are spread over fewer than ten atoms.", "notes_on_the_results": {"known_limit": "Against 12 measured cases on GaN and SiC, ten of this method's conduction edges were within about 0.8 eV, as often high as low. MgO's was about 3 eV too low, and that of an oxide of Al and Ti 1.5 eV too high. So a change in the barrier for electrons between insulators was no better than predicting none. "}, "run_times": ["r²SCAN and HSE06 on the channel's crystal (8 atoms): 8 s on 16 vCPUs (Intel Xeon).", "melt, quench and vibrations of the glass with PET-MAD, 6 runs (108 atoms): 3,238 to 3,544 s each on 4 vCPUs (AMD EPYC).", "r²SCAN relaxation of the glass in the DFT code, 6 runs (108 atoms): 211 to 749 s each on 16 vCPUs (AMD EPYC, Intel Xeon).", "levels of the glass in the DFT code, once with HSE06 and twice with dielectric-dependent PBE0, 6 runs (108 atoms): 334 to 877 s each on 16 vCPUs (AMD EPYC, Intel Xeon).", "melt and quench of the insulator on the channel with PET-MAD, 10 runs (276 atoms): 779 to 1,885 s each on 16 vCPUs (AMD EPYC, Intel Xeon).", "r²SCAN relaxation of the stack in the DFT code, 10 runs (372 atoms): 188 to 739 s each on 16 vCPUs (AMD EPYC, Intel Xeon)."]}